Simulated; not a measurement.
{"formula": "YAuGa6", "space_group": "P4/mmm", "property": "Bader charges", "method": {"name": "r²SCAN, with Bader's analysis of the density", "program": "our DFT code", "known_error": "In our tests on over 100 crystals, our DFT code's and VASP's mean charges of an element differed by 0.01 e in the median, and by about 0.3 e at most, in perchlorates, where our DFT code's match a calculation with all the electrons."}, "notes": ["Sites are numbered by element in the order of the structure's list, and are given only where an element's atoms differ by 0.05 e or more.", "A Bader charge is not an oxidation state: in a salt it's usually smaller, and in an alloy it also counts how the atoms share the space.", "Our own script averages the atoms' charges, and gives any maximum of the density on a bond between two like atoms of a non-metal or metalloid to those atoms.", "Electrons between the atoms, as in an electride, count as an atom's unless the density has a maximum there.", "The values leave out spin–orbit coupling."], "structure": {"cell": {"a": 4.463, "c": 7.675}, "sites": [["Y", "1a", 0, 0, 0], ["Au", "1b", 0, 0, 0.5], ["Ga", "2h", 0.5, 0.5, 0.1551], ["Ga", "4i", 0, 0.5, 0.3195]], "relaxed_in": "r²SCAN", "starting_structure": "a calculated one from the Alexandria database"}, "values": {"mean_charges_e": {"Y": 1.69, "Au": -1.11, "Ga": -0.1}, "charges_of_unlike_sites_e": {"Ga1": -0.49, "Ga2": 0.1}, "mean_basin_volumes_Å3": {"Y": 17.9, "Au": 23.1, "Ga": 18.6}}, "ground_state": {"method": "r²SCAN", "program": "our DFT code", "energy_above_hull_meV_per_atom": 48, "magnetic_order": "none"}, "run_times": {"this_property": ["Our DFT code, r²SCAN single point with Bader charges (8 atoms, 576 k-points): 29 s on 4 vCPUs (AMD EPYC)."]}}